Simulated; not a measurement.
{"formula": "Hg3HfO2F6", "space_group": "R-3m", "property": "relaxed structure and formation energy", "method": {"name": "r²SCAN+rVV10", "program": "our DFT code", "known_error": "On layered crystals in our tests, it missed measured formation enthalpies by 0.08 eV per atom and volumes by 1.9% on average; but in 131 F-rich crystals, r²SCAN+rVV10, mostly without a U, made every volume smaller than the measured one, by 6% on average. Its competing phases and elements may have used any of our builds. Put on one zero, their energies agreed within 0.13 meV per atom in nine of ten, but about one magnetic run in fifty ended in another state."}, "notes": ["A learned potential took the relaxation's first steps, and DFT finished it. No distortion of lower symmetry was looked for, except any that an order of spins or orbitals brings, so the crystal may be unstable against one.", "The values with spin–orbit coupling rest on a further run, with no atom moved. All the others leave it out. In our tests on six compounds, our DFT code and VASP differed by 0.01 eV per atom on average in the coupling's effect on the formation energy.", "The hull is built from a list of measured and predicted phases of these elements, in the same method. Most of those were relaxed by a learned potential and then loosely by DFT, which in a few left the potential's cell as it was.", "In our tests the cohesive energies of 22 transition metals missed by 0.4 eV per atom on average, and a compound carries its elements' errors in proportion.", "The gap of a halide in r²SCAN+rVV10 is typically 25 to 35% too narrow, by our tests."], "values": {"formation_energy_eV_per_atom": -2.279, "energy_above_hull_meV_per_atom": 16, "cohesive_energy_eV_per_atom": 3.94, "band_gap_eV": 1.14, "gap_is_direct": true, "least_direct_gap_eV": 1.14, "density_g_per_cm3": 8.68, "volume_Å3_per_atom": 14.76, "magnetic_order": "none", "formation_energy_with_spin_orbit_eV_per_atom": -2.269, "band_gap_with_spin_orbit_eV": 1.13, "least_direct_gap_with_spin_orbit_eV": 1.13, "dimensions_of_bonding": 2, "is_polar": false, "nearest_neighbours_Å": {"Hf–F": 2.0, "Hg–O": 2.1}, "neighbours": {"Hg": "2 O at 2.10 Å (180° apart) and 6 F (4 at 2.64 and 2 at 2.75 Å)", "Hf": "6 F at 2.00 Å [HfF₆ octahedron]", "O": "3 Hg at 2.10 Å", "F": "1 Hf at 2.00 Å and 3 Hg (2 at 2.64 and 1 at 2.75 Å)"}, "shortest_distances_of_other_pairs_Å": {"Hg–Hg": 3.64, "Hg–Hf": 3.64}, "lowest_mixture_of_other_formulas": [{"formula": "HfF4", "space_group": "P2_1/c", "share_of_atoms": 0.417, "formation_energy_eV_per_atom": -4.119, "structure_is_by_analogy": true}, {"formula": "Hg2OF2", "space_group": "Cmcm", "share_of_atoms": 0.417, "formation_energy_eV_per_atom": -1.203, "structure_is_from": "our own calculations"}, {"formula": "HgO", "space_group": "Pnma", "share_of_atoms": 0.167, "formation_energy_eV_per_atom": -0.448, "structure_is_from": "the Materials Project"}], "energy_above_that_mixture_meV_per_atom": 13}, "structure": {"cell": {"a": 7.277, "c": 11.59}, "sites": [["Hg", "9d", 0.5, 0, 0.5], ["Hf", "3b", 0, 0, 0.5], ["O", "6c", 0, 0, 0.1777], ["F", "18h", 0.1288, 0.8712, 0.6001]], "relaxed_in": "r²SCAN+rVV10", "before_relaxation": {"source": "a calculated one, made by putting other elements into a structure from the Materials Project or the Crystallography Open Database and relaxing it with the learned potential PET-OMat", "space_group": "R-3m", "cell": {"a": 7.388, "c": 12.471}, "sites": [["Hg", "9d", 0.5, 0, 0.5], ["Hf", "3b", 0, 0, 0.5], ["O", "6c", 0, 0, 0.1823], ["F", "18h", 0.1272, 0.8728, 0.5938]]}}, "notes_on_the_results": {"notes": ["Through its 2 O and 6 F, Hg shares edges with 8 Hg and 2 Hf, and corners with 2 Hf. Through its 6 F, Hf shares edges with 6 Hg, and corners with 6 Hg.", "The strongest bonds, judged by their lengths, form layers and separate HfF₆ groups, and the shortest contact between those is Hg–F at 2.64 Å.", "The formation energy is relative to solid Hg, hcp Hf, O₂ molecules and F₂ molecules.", "The crystal lies 16 meV per atom above another structure of this formula, one built by analogy with a form of Hg₃TiO₂F₆, in space group P-3m1. That structure has a formation energy of −2.295 eV per atom and 17.7 Å³ per atom, and is listed with 12 atoms in its primitive cell. On its own mesh of k-points, that structure's gap is 2.5 eV in r²SCAN+rVV10.", "The HfF₄ in the mixture lies 9 meV per atom below a measured form, which is in space group C2/c (COD 1539700).", "No moments survive from a start with parallel spins.", "The band gap is direct, at Γ. The valence bands are as high at a point near k = (0, 0, 0.75), to within 0.01 eV. Here k is in the reciprocal axes of the conventional cell."]}, "run_times": {"relaxation_and_ground_state": ["The learned potential PET-MAD, first guess at the structure, which DFT may not use (12 atoms): 14 s on 4 vCPUs (AMD EPYC).", "Our DFT code, r²SCAN+rVV10 single point, 2 runs (12 atoms, 50 k-points): 4 s and 10 s (spin-polarised) on 4 vCPUs (AMD EPYC).", "Our DFT code, r²SCAN+rVV10 relaxation (12 atoms, 50 k-points, 7 steps): 9 s on 4 vCPUs (AMD EPYC).", "Our DFT code, r²SCAN+rVV10 relaxation (12 atoms, 200 k-points, 2 steps): 8 s on 16 vCPUs (AMD EPYC).", "Our DFT code, r²SCAN+rVV10 single point with band energies, 2 runs (12 atoms, 50 k-points): 11 s (bands at 14 k-points) and 12 s (bands at 50 k-points) on 4 vCPUs (AMD EPYC).", "Our DFT code, r²SCAN+rVV10+SOC single point with band energies (12 atoms, 50 k-points, bands at 10 k-points): 10 s on 16 vCPUs (AMD EPYC).", "Together these used 8.8 vCPU-minutes."]}}